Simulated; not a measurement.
{"formula": "NdPdAs", "space_group": "P6_3/mmc", "property": "plasma frequency and Fermi velocity", "method": {"name": "r²SCAN", "program": "Our DFT code and BoltzTraP2 26.3.1", "known_error": "In our tests on 28 metals, its plasma frequencies missed the measured ones by 13% in the median and were mostly too high, most of all in the magnets Fe and FeSn, at 1.7 and 2.6 times the measured."}, "notes": ["BoltzTraP2 interpolated the bands from 2028 irreducible k-points. The sums over the Fermi surface are at 300 K, without spin–orbit coupling. The plasma frequency is Drude's, unscreened. All electrons are taken to have one mean free path λ, which isn't calculated. Correlations that make electrons heavier are left out.", "The remaining notes are on the crystal's structure and ground state.", "Nd is calculated as trivalent, with its 4f electrons held in the core, so their moment and levels are left out. Its PAW file is pslibrary's, regenerated with an added f projector that was set by agreement with VASP."], "values": {"plasma_frequency_eV": 1.98, "rms_fermi_velocity_1e5_m_per_s": 3.34, "resistivity_times_mean_free_path_1e-16_ohm_m2": 52.9, "lowest_plasma_frequency_eV": 1.2, "highest_plasma_frequency_eV": 2.27, "resistivity_times_mean_free_path_along_best_axis_1e-16_ohm_m2": 41.9, "resistivity_times_mean_free_path_along_worst_axis_1e-16_ohm_m2": 111}, "structure": {"cell": {"a": 4.353, "c": 7.852}, "sites": [["Nd", "2a", 0, 0, 0], ["Pd", "2c", "1/3", "2/3", 0.25], ["As", "2d", "1/3", "2/3", 0.75]], "relaxed_in": "r²SCAN", "starting_structure": "a calculated one from the Materials Project"}, "ground_state": {"method": "r²SCAN", "program": "our DFT code", "energy_above_hull_meV_per_atom": 0, "magnetic_order_without_4f_moments": "none"}, "notes_on_the_results": {"notes": ["The plasma frequency is 2.27 eV in the ab plane and 1.20 along c, with a root mean square of 1.98. On their own k-mesh, these sums have 0.29 states per eV and atom at the Fermi level.", "The resistivity times λ is 41.9 × 10⁻¹⁶ Ω m² in the ab plane and 111 along c, with a harmonic mean of 52.9."]}, "run_times": {"this_property": ["Our DFT code, r²SCAN single point with band energies, 2 runs (6 atoms, 405 k-points): 13 s (bands at 64 k-points) and 22 s (bands at 135 k-points) on 4 vCPUs (AMD EPYC).", "Our DFT code, r²SCAN single point with band energies, 7 runs (6 atoms, 405 k-points): from 9 s (bands at 320 k-points) to 35 s (bands at 2,028 k-points) on 16 vCPUs, summing to 1.8 min.", "BoltzTraP2, band interpolation and Boltzmann transport, 5 runs (6 atoms, 6 bands): from 4 s (135 irreducible k-points) to 38 s (2,028 irreducible k-points) on 4 vCPUs (Intel Xeon), summing to 60 s.", "Together these used 35 vCPU-minutes."]}}